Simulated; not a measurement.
{"formula": "VO(OH)2", "space_group": "C2/c", "property": "orbital make-up of the electronic states", "method": {"name": "r²SCAN+U+rVV10 (U = 1 eV on V), with Löwdin's projections of the states", "program": "our DFT code", "known_error": "In our tests on eleven compounds of Cr to Ni, VASP's U, which acts on other orbitals than our DFT code's, gave the d states 1 to 9 points more of the valence edge, in one made the lowest empty state another band's, and moved the d states' centre up by up to 0.4 eV and the anion's p down by up to 0.6 in the five where those were compared, while another choice of orbitals often changes a share by 10 to 60% of itself."}, "notes": ["Our DFT code projects the states on free atoms' orbitals, made orthogonal by Löwdin's method, and our own script averages over energy, so counts and shares are approximate.", "A shell's centre is the mean energy of the middle 80% of its filled states, over all its element's atoms, and its marks are the means around their 10% and 90% points. Its count includes its share of the bonds, so a formally empty shell has one too.", "What a shell has below the lowest energy that is counted, as in the 2s bands of N, O and F, is left out, so its count can be short.", "Energies are from the valence-band top, and states are counted down to −12 eV. A shell may have gaps between its marks, so its centre is a mean and needn't be a level. Weight in a distant band can pull a mark far out, and the centre too.", "The U lowers the filled states of the shell that it acts on and raises the empty ones, so these figures depend on its size.", "The shares of the highest filled and the lowest empty state are means over any states that are degenerate with them. Those within 0.3 eV can differ, since a flatter band nearby can outweigh that state.", "The rest of the states lies in shells that aren't named, such as most elements' outer s, or in no orbital, as between the atoms. Most metals' empty p shells aren't projected on, so their neighbours' counts and shares take in part of that weight.", "The remaining notes are on the crystal's structure and ground state.", "r²SCAN+U+rVV10 can choose the wrong magnetic order, or give one to a crystal that really has none.", "A U can give moments to a compound with one d electron that really has none, as it does the metal SrVO₃, and VO₂, whose ions really pair."], "caution": "The crystal's structure or ground state is in some doubt; see the notes after the results.", "structure": {"cell": {"a": 10.465, "b": 3.845, "c": 6.004, "beta": 124.03}, "sites": [["V", "4e", 0, 0.0841, 0.25], ["O", "4e", 0, 0.5071, 0.25], ["O", "8f", 0.1484, 0.002, 0.1455], ["H", "8f", 0.2251, 0.1898, 0.7387]], "relaxed_in": "r²SCAN+U+rVV10 (U = 1 eV on V)", "starting_structure": "a calculated one from the Materials Project"}, "values": {"filled_shells": {"V 3d": {"electrons_per_atom": 3.0, "centre_eV": -3.1, "lower_mark_eV": -6.2, "upper_mark_eV": -0.1}, "O 2p": {"electrons_per_atom": 4.9, "centre_eV": -4.08, "lower_mark_eV": -7.3, "upper_mark_eV": -2.2}, "H 1s": {"electrons_per_atom": 0.3, "centre_eV": -7.28, "lower_mark_eV": -7.9, "upper_mark_eV": -5.1}}, "shares_within_0.3_eV_of_the_valence_band_top_percent": {"V 3d": 82, "O 2p": 16, "the rest": 1}, "shares_within_0.3_eV_of_the_conduction_band_bottom_percent": {"V 3d": 79, "O 2p": 16, "H 1s": 1, "the rest": 3}, "shares_of_the_highest_filled_state_percent": {"V 3d": 74, "O 2p": 25, "the rest": 1}, "shares_of_the_lowest_empty_state_percent": {"V 3d": 83, "O 2p": 13, "H 1s": 2, "the rest": 3}, "other_spins_edge_below_the_valence_band_top_eV": 1.69, "other_spins_edge_above_the_conduction_band_bottom_eV": 0.81, "top_and_bottom_have_opposite_spins": false}, "ground_state": {"method": "r²SCAN+U+rVV10", "program": "our DFT code", "energy_above_hull_meV_per_atom": 0, "magnetic_order": "ferromagnetic", "kind_of_order_is_decided_in_this_method": false}, "notes_on_the_results": {"notes": ["The remaining notes are on the crystal's structure and ground state.", "The magnetic order is undecided, since the lowest states are too close to rank with confidence.", "The gap depends on the order: in r²SCAN+U+rVV10 and on the same k-points, another state, with opposed spins and no net moment, has a gap that is 0.28 eV wider.", "The electrons with a U may settle in several states, and this is the lowest that a search found in this cell."]}, "run_times": {"this_property": ["Our DFT code, r²SCAN+U+rVV10 single point with density of states (12 atoms, 8×8×8 k-mesh, 17×17×17 k-mesh for the density of states, spin-polarised): 55 s on 16 vCPUs (AMD EPYC)."]}}